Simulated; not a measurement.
{"material": "amorphous Al₅₉Si₂₆Zr₁₅ oxide", "nominal_atomic_percent": {"Al": 21.81, "O": 63.03, "Si": 9.61, "Zr": 5.55}, "how_its_cells_were_made": "The learned potential PET-MAD-S 1.6 cooled 6 melts of about 100 atoms (starting temperature 3600 to 4000 K) at 79 to 87 K/ps, with its pressure corrected to DFT's, to 45% of their starting temperature, and then to 300 K in a few ps. VASP, in r²SCAN+rVV10 without spin, then relaxed each glass's atoms and volume at 0 K. Springs kept the hot anions from pairing. So fast a quench leaves more disorder than a real glass has, and the composition may really crystallise or unmix.", "cell": "Number 3 of 6. One cell's values scatter about the glass's.", "atoms_in_the_cell": {"Al": 22, "O": 65, "Si": 10, "Zr": 6}, "structure": {"method": "A learned potential's quench, last relaxed in r²SCAN+rVV10 by our DFT code.", "cubic_cell_side_angstrom": 10.681, "positions_angstrom": {"Al": [[3.47, 8.95, 5.16], [5.7, 8.79, 9.22], [8.16, 3.61, 9.17], [4.95, 5.51, 2.39], [6.5, 2.68, 1.66], [2.13, 7.8, 2.72], [3.63, 7.71, 0.15], [9.65, 10.29, 6.07], [3.08, 3.74, 8.93], [8.2, 1.69, 4.27], [0.37, 2.04, 4.58], [7.52, 8.42, 6.76], [3.2, 5.73, 4.73], [2.46, 4.96, 1.35], [10.09, 8.84, 3.45], [7.74, 0.64, 9.59], [0.32, 4.74, 9.56], [1.73, 2.3, 1.68], [7.64, 6.1, 7.93], [7.78, 5.25, 0.63], [3.01, 7.81, 7.67], [9.2, 7.11, 5.24]], "O": [[8.14, 0.59, 0.61], [1.6, 7.03, 8.16], [5.45, 8.33, 0.25], [2.71, 9.28, 6.73], [6.35, 10.4, 8.98], [10.0, 8.8, 5.22], [2.0, 4.54, 10.09], [4.17, 2.07, 4.27], [6.71, 7.81, 8.2], [10.46, 6.33, 10.01], [0.28, 0.01, 7.16], [0.95, 9.13, 2.74], [7.99, 10.11, 6.69], [9.78, 3.51, 10.01], [4.37, 4.6, 5.55], [10.26, 9.61, 0.5], [1.35, 6.32, 2.14], [3.91, 6.07, 0.88], [9.75, 7.11, 3.47], [3.83, 6.71, 6.56], [8.01, 3.27, 5.15], [1.72, 1.76, 3.36], [4.33, 0.54, 7.16], [3.62, 2.14, 9.49], [9.12, 4.93, 1.72], [10.12, 3.1, 3.46], [5.71, 2.85, 6.78], [4.0, 8.25, 9.07], [7.49, 3.47, 0.41], [5.21, 8.79, 5.26], [7.69, 5.39, 9.55], [7.86, 2.1, 2.61], [3.14, 8.68, 1.58], [5.33, 6.5, 3.84], [7.47, 7.76, 5.03], [0.92, 3.91, 1.69], [0.43, 4.8, 7.82], [8.93, 9.92, 2.76], [2.83, 0.85, 1.0], [9.56, 5.35, 5.15], [8.76, 7.13, 6.99], [6.68, 1.19, 5.03], [10.56, 3.13, 6.04], [3.33, 5.05, 3.07], [1.44, 0.01, 9.34], [3.27, 3.2, 1.21], [9.34, 0.42, 9.04], [8.54, 4.35, 7.5], [7.93, 8.59, 0.69], [9.68, 0.9, 4.85], [1.72, 4.85, 5.38], [1.74, 8.12, 10.44], [3.18, 10.28, 4.1], [6.35, 5.64, 6.85], [5.85, 3.96, 2.69], [6.3, 8.62, 2.78], [0.29, 1.39, 1.17], [1.86, 1.33, 5.61], [5.42, 1.64, 0.82], [6.63, 6.33, 1.43], [10.38, 8.69, 8.76], [7.38, 2.1, 8.69], [2.74, 7.5, 4.34], [4.26, 4.83, 8.35], [2.21, 3.01, 7.5]], "Si": [[2.9, 1.13, 4.32], [0.64, 7.5, 9.34], [4.78, 5.4, 6.95], [8.83, 9.9, 1.16], [6.05, 7.89, 4.22], [3.91, 1.92, 0.39], [6.59, 7.98, 1.34], [1.19, 4.04, 6.68], [9.11, 4.05, 6.02], [10.63, 10.27, 8.73]], "Zr": [[10.53, 5.22, 3.07], [6.26, 1.03, 7.09], [5.7, 3.17, 4.85], [9.52, 2.74, 1.36], [1.5, 9.94, 0.84], [2.45, 0.68, 7.52]]}}, "density": {"method": "The volume that VASP's r²SCAN+rVV10 gave after the learned potential's quench.", "known_error": "It was 4% from the measured density (root mean square) in 45 oxide glasses and dense films.", "g_per_cm3": 3.35}, "thermal_conductivity": {"method": "Calculated by the harmonic theory of Allen and Feldman, in r²SCAN+rVV10 without spin, by our plane-wave PAW DFT code. That relaxed the cell's atoms again at its volume, to 0.003 eV/Å, and found its force constants by perturbation theory, at 500 eV and Γ. They were interpolated to 4×4×4 wavevectors, with the long-ranged forces of the Born charges. A mode's diffusivity sums its couplings to the others by the heat flux, and we gave that sum's delta function a Gaussian's standard deviation of 1.4 meV, which is four spacings of the lower half of the modes. The modes have Bose–Einstein statistics, and the structure is frozen at every temperature. Anharmonicity, the long free paths of sound waves, any electrons' heat and a film's interfaces are left out.", "known_error": "It usually reads low, and it failed its check on films. For about 55 bulk oxide glasses at room temperature, it gave a median 0.8 of the measured value, and 0.65 to 1.1 for eight in ten. About a quarter of those were measured as diffusivities, which we multiplied by our own heat capacities. For 19 oxide and nitride films the median was 0.8 too, but that range was 0.5 to 1.6, and it predicted the changes between one laboratory's films no better than assuming none. In–Zn and In–Ga–Zn oxides read 0.45 to 0.75, and no oxide of Hf or Zr could be checked. Other temperatures are nearly unchecked, and the cold values can be much lower still, as Si₃N₄'s was at 100 K.", "at_300_k_w_per_m_k": 1.05, "along_x_y_and_z_at_300_k_w_per_m_k": [1.09, 0.954, 1.11], "by_temperature_w_per_m_k": {"100 K": 0.459, "150 K": 0.678, "200 K": 0.842, "250 K": 0.963, "300 K": 1.05, "400 K": 1.17, "500 K": 1.24, "600 K": 1.28}}, "dielectric_response": {"method": "Perturbation theory in r²SCAN+rVV10 by our DFT code, on a shifted 2×2×2 mesh, with the ions' part from the harmonic modes at Γ. One soft mode can dominate that part in a cell.", "known_error": "These weren't themselves checked against measurements. In 356 oxide cells both constants were a median 2% above those of a method in VASP, whose static constant erred by about 25% against measured oxides. That one was 1.6 to 1.8 times too high for five of nine films with much La or Zr, and only 0.4 to 0.6 of the four highest measured constants, those of Nb₂O₅, SrTa₂O₆, LaLuO₃ and a bismuth borate.", "electronic_dielectric_constant": 2.95, "static_dielectric_constant": 8.75, "mean_born_charges_e": {"Al": 2.81, "O": -1.87, "Si": 3.24, "Zr": 4.59}}, "run_times": ["r²SCAN+rVV10 relaxation, perturbation theory with a field and Allen–Feldman sums in our DFT code (103 atoms): 400 s on 16 vCPUs (AMD EPYC)."]}